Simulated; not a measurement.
{"formula": "AgCuS", "space_group": "Pnma", "property": "elastic stiffness", "method": {"name": "r²SCAN, from the stresses under strains of about 1% with the atoms relaxed, at 0 K", "program": "dft", "known_error": "In our tests of r²SCAN on semiconductors and insulators without moments, the bulk modulus was typically 6% from the measured one (167 crystals), and the shear modulus 4%, mostly too high (57)."}, "notes": ["The constants are the independent ones, in Voigt's notation, with x along a and y in the plane of a and b.", "The first three moduli are a polycrystal's, as Hill's means of Reuss's and Voigt's bounds, and they give the sound speeds and the Debye temperature. The hydrostatic bulk modulus is a single crystal's, in the limit of zero pressure. The minimum conductivity is Cahill's estimate of what vibrations alone would carry in the same solid fully disordered, at high temperature, and isn't the crystal's.", "An elastically stable crystal can still have unstable vibrations.", "The remaining notes are on the crystal's structure and ground state.", "A measured crystal that otherwise matches it is reported with a distortion to a lower symmetry, which the calculated one lacks.", "r²SCAN puts Cu's and Ag's filled d levels too high, so such a compound's gap is typically 0.6 to 1.1 eV too narrow, and can close."], "values": {"bulk_modulus_GPa": 47.9, "shear_modulus_GPa": 17.9, "young_modulus_GPa": 47.9, "poisson_ratio": 0.33, "elastically_stable": true, "elastic_constants_GPa": {"C11": 51.5, "C12": 22.6, "C13": 17.5, "C22": 129, "C23": 64.3, "C33": 103, "C44": 20.7, "C55": 9.8, "C66": 11.1}, "density_g_per_cm3": 6.33, "hydrostatic_bulk_modulus_GPa": 41.2, "bulk_modulus_bounds_GPa": [41.2, 54.6], "shear_modulus_bounds_GPa": [15.7, 20.2], "universal_anisotropy_index": 1.8, "bulk_over_shear_modulus": 2.67, "young_moduli_along_x_y_z_GPa": [47.0, 85.6, 69.7], "linear_compressibilities_along_x_y_z_per_TPa": [16.6, 2.04, 5.64], "longitudinal_sound_speed_km_per_s": 3.37, "transverse_sound_speed_km_per_s": 1.68, "mean_sound_speed_km_per_s": 1.89, "debye_temperature_K": 215, "minimum_lattice_thermal_conductivity_W_per_m_K": 0.55}, "measured": ["Measured on AgCuS (stromeyerite, Cmcm): density 6.33 g/cm³ (calculated from X-ray cell).", "Measured on AgCuS (stromeyerite, Cmcm): density 6.26 g/cm³.", "Measured on AgCuS (stromeyerite, Cmcm): density 6.26 g/cm³ (calculated from X-ray cell)."], "structure": {"cell": {"a": 8.156, "b": 3.98, "c": 6.577}, "sites": [["Ag", "4c", 0.0127, 0.25, 0.1787], ["Cu", "4c", 0.24, 0.25, 0.8015], ["S", "4c", 0.2268, 0.25, 0.4519]], "relaxed_in": "r²SCAN", "starting_structure": "a measured one from the Crystallography Open Database"}, "ground_state": {"method": "r²SCAN", "program": "dft", "energy_above_hull_meV_per_atom": 17, "magnetic_order": "none"}, "notes_on_the_results": {"notes": ["The remaining notes are on the crystal's structure and ground state.", "The crystal's relaxation began in space group Pmc2_1 with 12 atoms in the primitive cell, and ended within 0.03 Å of the higher symmetry of space group Pnma."]}, "run_times": {"this_property": ["r²SCAN relaxation in a fixed cell for the elastic constants, 7 runs (12 atoms, 240 k-points): from 15 s (1 step) to 63 s (5 steps) on 16 vCPUs (AMD EPYC), summing to 5.0 min.", "r²SCAN single point for the elastic constants (12 atoms, 240 k-points): 36 s on 4 vCPUs (AMD EPYC).", "Together these used 82 vCPU-minutes."]}}